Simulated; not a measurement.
{"formula": "Li2EuGeS4", "space_group": "I-42m", "property": "piezoelectric response", "method": {"name": "r²SCAN, from the Berry phases and stresses of strained cells, the Born charges and the vibrations at Γ, at 0 K, with those charges from Berry phases, and with the electronic permittivity in HSE06, in its magnetic order", "program": "dft", "known_error": "In our tests of r²SCAN on three crystals like wurtzite, d₃₃ was 2 to 20% from the measured one, and a soft crystal's coefficients, or those whose electrons' and atoms' parts largely cancel, can be much further off; none of those tests was on a magnet."}, "notes": ["The coefficients are the independent ones of one domain, in Voigt's notation, with x along a and y in the plane of a and b. e is for a held strain, and d for a free crystal. Both change sign in the inverted crystal.", "The remaining notes are on the crystal's structure and ground state.", "r²SCAN can make the volume of a compound of divalent Eu 5% too small.", "r²SCAN puts europium's filled 4f states too high, so the real gap may be much wider than r²SCAN's.", "r²SCAN can choose the wrong magnetic order, or give one to a crystal that really has none."], "caution": "The crystal's structure or ground state is in some doubt; see the notes after the results.", "structure": {"cell": {"a": 6.539, "c": 7.691}, "sites": [["Li", "4d", 0, 0.5, 0.25], ["Eu", "2a", 0, 0, 0], ["Ge", "2b", 0, 0, 0.5], ["S", "8i", 0.1973, 0.1973, 0.336]], "relaxed_in": "r²SCAN", "starting_structure": "a measured one from the Crystallography Open Database"}, "values": {"largest_longitudinal_e_C_per_m2": 0.17, "largest_longitudinal_d_pC_per_N": 2.9, "largest_shear_d_pC_per_N": 14.4, "size_of_hydrostatic_d_pC_per_N": 0.0, "largest_longitudinal_g_mV_m_per_N": 33.6, "largest_thickness_coupling_k2_percent": 0.5, "largest_shear_thickness_coupling_k2_percent": 1.9, "largest_clamped_film_e31f_C_per_m2": 0.42, "largest_harvesting_figure_GPa": 2.0, "e_C_per_m2": {"e14": -0.01, "e36": -0.42}, "d_pC_per_N": {"d14": -0.2, "d36": -14.4}, "elastic_constants_GPa": {"C11": 91.5, "C12": 27.0, "C13": 30.3, "C33": 57.9, "C44": 27.8, "C66": 29.4}}, "ground_state": {"method": "r²SCAN", "program": "dft", "energy_above_hull_meV_per_atom": 0, "magnetic_order": "antiferromagnetic", "kind_of_order_is_decided_in_this_method": false}, "notes_on_the_results": {"notes": ["Perturbation theory here doesn't take r²SCAN with spin, so the electronic permittivity, on which k² and g rest in part, is HSE06's. In our tests HSE06's electronic permittivity was 5% below the measured one in MnO, but 20 and 51% above it in two compounds of Eu.", "The longitudinal e is largest in size along (x, y, z) = (0.58, 0.58, 0.58), at −0.17 C/m². Of that, +0.34 comes from the electrons with the atoms held, and −0.51 from the atoms' shifts.", "A plate's most nearly longitudinal thickness vibration has a coupling k² of up to 0.5%, with the plate's normal along (x, y, z) = (0.55, 0.55, 0.63). Along it, the static permittivity with the cell held is 9.5, and the stiffness against stretching is 82 GPa. A shear thickness vibration's k² is up to 1.9%, with the normal along (x, y, z) = (0.71, 0.00, 0.70). Its motion is along (x, y, z) = (0.00, 1.00, 0.00), with an e of 0.22 C/m² in size and a stiffness at zero field of 28.7 GPa. The static permittivity along that normal is 9.6.", "In a film that its substrate holds in the plane, the transverse coefficient e₃₁,f, which is the charge on its faces for a stretch in the plane, is up to 0.42 C/m² in size, with the film's normal along c. With that normal, e₃₁,f is −0.42 C/m² for a stretch along (x, y, z) = (0.71, 0.71, 0.00), against +0.42 for one across that. Of the −0.42, +0.28 comes from the electrons with the atoms held, and −0.70 from the atoms' shifts, to which the vibration at 202 cm⁻¹ (69% Li and 29% S, by kinetic energy) gives −0.40. The harvesting figure e₃₁,f²/ε is up to 2.0 GPa, with the normal along c, where the film's relative permittivity is 10.2.", "In size, the largest longitudinal d is 2.9 pC/N, along (x, y, z) = (0.58, 0.58, 0.58). The largest voltage coefficient g of a plate with electrodes on its faces, which is d over the free crystal's permittivity, both along its normal, is 33.6 mV m/N, along (x, y, z) = (0.59, 0.59, 0.55). The largest shear coefficient of any cut is 14.4 pC/N in size, with the field along c, and the shear in the plane normal to the field. The crystal isn't polar, so an equal pressure on all sides gives no polarisation.", "For comparison, the crystal was relaxed again and calculated wholly in PBEsol, with a U of 8.8 eV on Eu. Its volume there is 2.1% smaller. Its gap on the k-mesh is then 1.89 eV. That gives a largest longitudinal e of 0.19 C/m² and d of 3.3 pC/N. That relaxation, and any run in PBEsol with phonons or Berry phases, count in this record's times, but not in its values.", "The remaining notes are on the crystal's structure and ground state.", "The magnetic order is undecided, since the lowest states are too close to rank with confidence."]}, "run_times": {"this_property": ["r²SCAN finite-difference Γ-point phonons with their ground state (16 atoms, 108 k-points, spin-polarised): 3.7 min on 16 vCPUs (AMD EPYC).", "r²SCAN single point with Berry-phase polarisation, 16 runs (16 atoms, spin-polarised): from 15 s to 47 s (both of those: 180 k-points) on 16 vCPUs (AMD EPYC), summing to 7.6 min.", "HSE06 single point (16 atoms, 36 k-points, spin-polarised): 40 s on 16 vCPUs (AMD EPYC).", "HSE06 DFPT permittivity and Born charges with their ground state (16 atoms, 36 k-points, further k-points of its own for the field's response, spin-polarised): 3.4 min on 32 vCPUs (AMD EPYC).", "PBEsol+U single point, 2 runs (16 atoms, spin-polarised): 14 s (36 k-points) and 23 s (128 k-points) on 4 vCPUs (AMD EPYC).", "PBEsol+U relaxation (16 atoms, 36 k-points, spin-polarised, 5 steps): 34 s on 4 vCPUs (AMD EPYC).", "PBEsol+U single point with band energies (16 atoms, 128 k-points, bands at 42 k-points, spin-polarised): 17 s on 16 vCPUs (AMD EPYC).", "PBEsol+U single point with band energies (16 atoms, 128 k-points, bands at 3 k-points, spin-polarised): 26 s on 4 vCPUs (AMD EPYC).", "PBEsol+U DFPT Γ-point phonons, permittivity and Born charges with their ground state (16 atoms, 48 k-points, further k-points of its own for the field's response, spin-polarised): 71 s on 16 vCPUs (AMD EPYC).", "PBEsol+U single point with Berry-phase polarisation, 3 runs (16 atoms, 5×5×5 k-mesh, spin-polarised): 18 to 23 s each on 4 vCPUs (AMD EPYC), summing to 63 s.", "PBEsol+U single point with Berry-phase polarisation, 2 runs (16 atoms, 5×5×5 k-mesh, spin-polarised): 11 to 14 s each on 16 vCPUs (AMD EPYC).", "Together these used 5.7 vCPU-hours."]}}